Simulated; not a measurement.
{"formula": "Zr2Co5AlB2", "space_group": "P4/mbm", "property": "plasma frequency and Fermi velocity", "method": {"name": "r²SCAN", "program": "The DFT code and BoltzTraP2 26.3.1", "known_error": "In our tests on 28 metals, its plasma frequencies missed the measured ones by 13% in the median and were mostly too high, most of all in the magnets Fe and FeSn, at 1.7 and 2.6 times the measured."}, "notes": ["BoltzTraP2 interpolated the bands from 240 irreducible k-points. The sums over the Fermi surface are at 300 K, without spin–orbit coupling. The plasma frequency is Drude's, unscreened. All electrons are taken to have one mean free path λ, which isn't calculated. Correlations that make electrons heavier are left out.", "These are the figures of the magnetic order that is given, and can change much with that order.", "The remaining notes are on the crystal's structure and ground state.", "r²SCAN puts the magnetic metals Cr, Fe and Co too low in energy beside many of their compounds, so one that has been made can seem unstable, most of all where that element is among its competing phases.", "r²SCAN can give a metal moments that are too large, or that the real one lacks, and can choose the wrong order."], "values": {"plasma_frequency_eV": 2.9, "rms_fermi_velocity_1e5_m_per_s": 3.37, "resistivity_times_mean_free_path_1e-16_ohm_m2": 21.6, "lowest_plasma_frequency_eV": 1.97, "highest_plasma_frequency_eV": 4.18, "resistivity_times_mean_free_path_along_best_axis_1e-16_ohm_m2": 11.4, "resistivity_times_mean_free_path_along_worst_axis_1e-16_ohm_m2": 39.1, "spin_polarisation_of_current_percent": 67}, "structure": {"cell": {"a": 8.752, "c": 3}, "sites": [["Zr", "4g", 0.1773, 0.6773, 0], ["Co", "2c", 0, 0.5, 0.5], ["Co", "8j", 0.068, 0.2241, 0.5], ["Al", "2a", 0, 0, 0], ["B", "4g", 0.3819, 0.8819, 0]], "relaxed_in": "r²SCAN", "starting_structure": "a calculated one from the Alexandria database"}, "ground_state": {"method": "r²SCAN", "program": "dft", "energy_above_hull_meV_per_atom": 22, "magnetic_order": "ferromagnetic"}, "notes_on_the_results": {"notes": ["The plasma frequency is 1.97 eV in the ab plane and 4.18 along c, with a root mean square of 2.90.", "The resistivity times λ is 39.1 × 10⁻¹⁶ Ω m² in the ab plane and 11.4 along c, with a harmonic mean of 21.6.", "The mean plasma frequency is 2.65 eV for the majority spin and 1.18 eV for the minority spin, which add in squares. In these sums the two spins have 0.27 and 0.05 states per eV and atom, with root-mean-square velocities of 3.36 and 3.39 × 10⁵ m/s. With one relaxation time, the current's spin polarisation is 67%, in favour of the majority spin."]}, "run_times": {"this_property": ["r²SCAN single point with band energies, 5 runs (20 atoms, 384 k-points, spin-polarised): from 21 s (bands at 50 k-points) to 87 s (bands at 320 k-points) on 16 vCPUs (AMD EPYC), summing to 4.8 min.", "BoltzTraP2, band interpolation and Boltzmann transport, 3 runs (20 atoms): from 5 s (19 bands, 50 irreducible k-points) to 5 s (20 bands, 240 irreducible k-points) on 4 vCPUs (AMD EPYC), summing to 15 s.", "Together these used 77 vCPU-minutes."]}}